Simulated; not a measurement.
{"material": "amorphous Al₅₀Si₃₄B₁₆ oxide", "nominal_atomic_percent": {"Al": 18.73, "B": 5.99, "O": 62.55, "Si": 12.73}, "how_its_cells_were_made": "The learned potential PET-MAD-S 1.6 cooled 6 melts of about 100 atoms (starting temperature 3700 to 4400 K) at 100 to 120 K/ps, with its pressure corrected to DFT's, to 45% of their starting temperature, and then to 300 K in a few ps. VASP, in r²SCAN+rVV10 without spin, then relaxed each glass's atoms and volume at 0 K. Springs kept the hot anions from pairing. So fast a quench leaves more disorder than a real glass has, and the composition may really crystallise or unmix.", "cell": "Number 2 of 6. One cell's values scatter about the glass's.", "atoms_in_the_cell": {"Al": 20, "B": 6, "O": 65, "Si": 13}, "structure": {"method": "A learned potential's quench, last relaxed in r²SCAN+rVV10 by our DFT code.", "cubic_cell_side_angstrom": 11.072, "positions_angstrom": {"Al": [[6.52, 1.95, 5.85], [3.94, 5.02, 0.88], [7.93, 0.0, 6.97], [9.53, 8.51, 2.95], [2.78, 9.33, 6.59], [1.34, 7.34, 2.88], [1.13, 2.01, 3.9], [0.31, 2.86, 6.81], [10.69, 8.41, 0.57], [3.26, 0.49, 8.87], [2.6, 0.86, 0.84], [9.07, 5.68, 1.47], [0.41, 10.05, 4.47], [7.24, 8.57, 7.94], [7.14, 0.85, 1.24], [1.31, 9.11, 8.98], [10.3, 0.4, 2.01], [7.0, 7.68, 4.76], [1.77, 6.42, 10.91], [0.31, 5.0, 4.96]], "B": [[4.85, 2.63, 0.91], [9.72, 8.97, 6.34], [0.34, 7.33, 6.79], [4.04, 1.16, 6.44], [8.54, 5.46, 4.18], [10.71, 0.4, 7.76]], "O": [[0.77, 0.63, 1.03], [0.34, 1.15, 6.93], [2.93, 7.63, 3.39], [8.13, 5.43, 2.92], [8.35, 5.81, 10.99], [4.85, 0.55, 9.59], [0.05, 0.53, 3.64], [4.47, 5.77, 2.31], [3.67, 6.18, 10.64], [8.75, 3.09, 9.32], [1.46, 3.69, 7.77], [0.78, 5.97, 6.62], [1.1, 7.47, 1.12], [2.62, 1.16, 4.07], [10.15, 7.64, 6.42], [6.39, 8.02, 6.48], [6.76, 10.24, 8.27], [2.72, 10.0, 8.24], [2.36, 7.84, 9.67], [3.37, 1.53, 7.51], [2.08, 5.0, 1.03], [0.18, 10.6, 8.66], [10.05, 9.74, 1.73], [10.16, 7.7, 10.13], [7.44, 4.68, 7.6], [1.01, 5.62, 9.54], [9.82, 3.55, 7.03], [8.57, 9.34, 6.99], [0.74, 3.27, 5.14], [2.09, 9.87, 4.96], [3.71, 7.94, 6.24], [10.23, 1.1, 10.34], [1.01, 5.59, 3.39], [4.82, 1.87, 5.64], [2.03, 0.84, 10.1], [3.94, 10.82, 6.0], [5.33, 5.66, 6.41], [0.68, 9.62, 10.66], [3.61, 2.14, 1.28], [0.16, 8.47, 3.67], [1.18, 8.28, 7.31], [6.03, 2.11, 1.3], [6.21, 10.47, 1.39], [5.49, 7.49, 4.05], [7.53, 0.87, 10.13], [7.59, 5.99, 5.17], [9.29, 0.71, 8.03], [4.79, 8.32, 1.68], [3.07, 5.85, 8.04], [9.56, 5.59, 8.69], [7.77, 7.5, 9.09], [10.54, 4.75, 1.36], [8.36, 8.52, 4.18], [3.46, 10.46, 0.99], [10.45, 9.98, 5.86], [4.41, 10.33, 3.4], [4.94, 7.46, 8.47], [4.84, 3.77, 0.17], [1.07, 3.01, 2.52], [6.85, 3.55, 5.35], [8.76, 1.07, 1.72], [9.74, 5.2, 4.69], [6.74, 1.52, 7.72], [7.56, 0.63, 5.45], [9.66, 7.33, 1.72]], "Si": [[0.52, 0.18, 10.46], [8.9, 4.24, 8.14], [1.57, 5.22, 8.11], [0.87, 4.51, 2.03], [6.3, 0.59, 8.98], [8.95, 6.66, 9.78], [6.75, 4.9, 6.16], [4.42, 7.27, 2.88], [4.75, 9.94, 1.8], [4.97, 7.19, 6.81], [3.35, 10.88, 4.43], [3.61, 6.88, 9.19], [8.93, 1.52, 9.51]]}}, "density": {"method": "The volume that VASP's r²SCAN+rVV10 gave after the learned potential's quench.", "known_error": "It was 4% from the measured density (root mean square) in 45 oxide glasses and dense films.", "g_per_cm3": 2.46}, "thermal_conductivity": {"method": "Calculated by the harmonic theory of Allen and Feldman, in r²SCAN+rVV10 without spin, by our plane-wave PAW DFT code. That relaxed the cell's atoms again at its volume, to 0.003 eV/Å, and found its force constants by perturbation theory, at 500 eV and Γ. They were interpolated to 4×4×4 wavevectors, with the long-ranged forces of the Born charges. A mode's diffusivity sums its couplings to the others by the heat flux, and we gave that sum's delta function a Gaussian's standard deviation of 1.5 meV, which is four spacings of the lower half of the modes. The modes have Bose–Einstein statistics, and the structure is frozen at every temperature. Anharmonicity, the long free paths of sound waves, any electrons' heat and a film's interfaces are left out.", "known_error": "It usually reads low, and it failed its check on films. For about 55 bulk oxide glasses at room temperature, it gave a median 0.8 of the measured value, and 0.65 to 1.1 for eight in ten. About a quarter of those were measured as diffusivities, which we multiplied by our own heat capacities. For 19 oxide and nitride films the median was 0.8 too, but that range was 0.5 to 1.6, and it predicted the changes between one laboratory's films no better than assuming none. In–Zn and In–Ga–Zn oxides read 0.45 to 0.75, and no oxide of Hf or Zr could be checked. Other temperatures are nearly unchecked, and the cold values can be much lower still, as Si₃N₄'s was at 100 K.", "at_300_k_w_per_m_k": 0.916, "along_x_y_and_z_at_300_k_w_per_m_k": [0.972, 0.892, 0.883], "by_temperature_w_per_m_k": {"100 K": 0.417, "150 K": 0.603, "200 K": 0.739, "250 K": 0.84, "300 K": 0.916, "400 K": 1.02, "500 K": 1.08, "600 K": 1.12}}, "dielectric_response": {"method": "Perturbation theory in r²SCAN+rVV10 by our DFT code, on a shifted 2×2×2 mesh, with the ions' part from the harmonic modes at Γ. One soft mode can dominate that part in a cell.", "known_error": "These weren't themselves checked against measurements. In 356 oxide cells both constants were a median 2% above those of a method in VASP, whose static constant erred by about 25% against measured oxides. That one was 1.6 to 1.8 times too high for five of nine films with much La or Zr, and only 0.4 to 0.6 of the four highest measured constants, those of Nb₂O₅, SrTa₂O₆, LaLuO₃ and a bismuth borate.", "electronic_dielectric_constant": 2.37, "static_dielectric_constant": 5.35, "mean_born_charges_e": {"Al": 2.67, "B": 2.15, "O": -1.65, "Si": 3.15}}, "run_times": ["r²SCAN+rVV10 relaxation, perturbation theory with a field and Allen–Feldman sums in our DFT code (104 atoms): 421 s on 16 vCPUs (AMD EPYC)."]}